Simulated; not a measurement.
{"formula": "Ag2Au5Al3", "space_group": "C2/c", "property": "electric field gradients and quadrupole couplings", "method": {"name": "r²SCAN", "program": "dft", "known_error": "These runs use's own PAW data, which differ from the ground state's."}, "notes": ["The gradients are for atoms at rest. Vzz is the tensor's principal value of largest size. A coupling is the size of eQVzz/h, for the isotope's tabulated quadrupole moment Q (Stone, IAEA, INDC(NDS)-0833, 2021). A site's number counts its element's sites in the structure's order.", "Spin–orbit coupling is left out, which can move the gradients at and beside Au. In our tests it moved some heavy elements' by next to nothing, and Bi's in Bi₂Se₃ by over half."], "caution": "Some of these results are doubtful; see the notes after them.", "structure": {"cell": {"a": 9.714, "b": 12.509, "c": 5.569, "beta": 95.17}, "sites": [["Ag", "8f", 0.1219, 0.2348, 0.1126], ["Au", "4e", 0, 0.0295, 0.25], ["Au", "8f", 0.1177, 0.3396, 0.6061], ["Au", "8f", 0.2282, 0.4501, 0.0302], ["Al", "4e", 0, 0.4586, 0.25], ["Al", "8f", 0.1451, 0.1381, 0.5903]], "relaxed_in": "r²SCAN", "starting_structure": "a calculated one from the Alexandria database"}, "values": {"sites": {"Ag": {"Vzz_1e21_V_per_m2": 3.38, "asymmetry": 0.71}, "Au1": {"Vzz_1e21_V_per_m2": -6.3, "asymmetry": 0.31, "Vzz_axis": "at 38° to its shortest bond (to Al)", "isotope": "197Au", "quadrupole_coupling_size_MHz": 83.3, "highest_NQR_line_MHz": 42.3}, "Au2": {"Vzz_1e21_V_per_m2": -10.2, "asymmetry": 0.82, "Vzz_axis": "at 36° to its shortest bond (to Al)", "isotope": "197Au", "quadrupole_coupling_size_MHz": 135, "highest_NQR_line_MHz": 74.4}, "Au3": {"Vzz_1e21_V_per_m2": 11.8, "asymmetry": 0.64, "Vzz_axis": "at 67° to its shortest bond (to Al)", "isotope": "197Au", "quadrupole_coupling_size_MHz": 156, "highest_NQR_line_MHz": 83.2}, "Al1": {"Vzz_1e21_V_per_m2": 1.38, "asymmetry": 0.33, "isotope": "27Al", "quadrupole_coupling_size_MHz": 4.9, "highest_NQR_line_MHz": 1.44}, "Al2": {"Vzz_1e21_V_per_m2": 1.97, "asymmetry": 0.82, "isotope": "27Al", "quadrupole_coupling_size_MHz": 6.99, "highest_NQR_line_MHz": 1.9}}}, "ground_state": {"method": "r²SCAN", "program": "dft", "energy_above_hull_meV_per_atom": 36, "magnetic_order": "none"}, "notes_on_the_results": {"notes": ["At Au1, a coarser mesh of k-points changes the gradient by 6%.", "By Löwdin's projections in the DFT code, Au1's d orbitals hold 9.65 electrons, and dxy + dx²−y² − (dxz + dyz)/2 − dz² is +0.03, with z along the axis of Vzz; Au2's d orbitals hold 9.65 electrons, and dxy + dx²−y² − (dxz + dyz)/2 − dz² is +0.01, with z along the axis of Vzz; Au3's d orbitals hold 9.66 electrons, and dxy + dx²−y² − (dxz + dyz)/2 − dz² is +0.01, with z along the axis of Vzz. These counts move charge from anions to cations, so they compare only between sites with like neighbours, and to about 0.03 electron. A positive imbalance makes Vzz more positive, but uneven p orbitals, which aren't counted, often outweigh it.", "The gradient at Au1, Au2 and Au3 is less sure than the known error says. Those of linear gold(I) were 11 to 38% too small, and those of square-planar gold(III) up to 1.9 mm/s off, most of all where the measured one is near zero.", "At Ag, Al1 and Al2, a coarser mesh of k-points may change the gradient by up to a quarter, or by 0.04 × 10²¹ V/m² where it is small.", "Where the asymmetry is near 1, Vzz's sign and axis say little."]}, "run_times": {"this_property": ["r²SCAN single point with electric field gradients (20 atoms, 588 k-points): 94 s on 16 vCPUs (Intel Xeon).", "r²SCAN single point with electric field gradients on a coarser k-mesh as a check (20 atoms, 288 k-points): 2.7 min on 4 vCPUs (Intel Xeon).", "r²SCAN single point (20 atoms, 288 k-points): 33 s on 16 vCPUs (AMD EPYC).", "Together these used 45 vCPU-minutes."]}}